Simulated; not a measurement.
{"material": "amorphous SiO₂/largely crystalline HfO₂ with an oxide layer of 75% Mo and 25% La", "family": "dipole layers between amorphous silica and largely crystalline hafnia", "design": {"dopant": "Mo", "codopant": "La", "share": 25}, "added_cations_1e14_per_cm2": {"La": 1.81, "Mo": 5.44}, "method": "Learned potentials made this structure. NEP89 quenched the two films, and PET-MAD relaxed them, and then, with every mass set to 25 u, melted the middle of the stack at 5000 K, held it at 3200 K for 4.5 ps, cooled it to 1400 K in 9 ps and then to 100 K, and relaxed it. r²SCAN at 500 eV (PAW, Γ point, dipole correction) then relaxed it for up to 12 steps, towards 0.12 eV/Å. Atoms tagged 0 stayed where the potentials put them, and those tagged 2 moved as one body. The undoped stacks' and crystalline oxides' values were calculated beforehand in the DFT code, with the same PAW files. A threshold shift is the vacuum step of a blank, which is the same stack with a layer of HfO₂, less this stack's.", "check_against_measurements": "This method missed its check: for six elements, differences between mean shifts were 0.32 V off, where 0.25 was allowed and predicting no change gives 0.44. That supports a large change's direction, and not its size. The other quantities are unchecked. No measured shift was compared for Mo.", "limits": "There is no silicon channel, gate metal or fixed charge, and the layer was put at the interface by hand. The potentials have no explicit long-range electrostatics. PET-MAD's energies favour large dipoles more than r²SCAN's do, so it probably exaggerates differences between layers. The slab's free faces can set its gap. The melt's height is fixed by an assumed volume for each oxide, which the added thickness mostly repeats.", "note": "This is one small glass. Its step scatters from glass to glass by 0.6 to 1.2 V, depending on the layer, so only the mean of many is a prediction. A state's shares are as the DFT code divides it among the atoms, and another division would give other shares.", "zero_of_the_shifts": "The blank only adds HfO₂ to HfO₂, which should shift nothing, yet its vacuum step lies 0.26 ± 0.05 V from that of the stack with no layer, for an unknown cause. So the zero of these shifts is unsure by about that much, and those from the blank were mostly more negative than the measured ones.", "threshold_shift_of_all_cells_V": {"mean": -0.326, "standard_error": 0.084, "cells": 125, "mean_from_the_stack_with_no_layer": -0.053}, "r2SCAN": {"vacuum_step_hafnia_less_silica_eV": 0.137, "slab_gap_eV": 0.918, "highest_filled_state_shares": {"Si": 0.0, "O": 0.96, "Hf": 0.04, "Mo": 0.0, "La": 0.0}, "lowest_empty_state_shares": {"Si": 0.02, "O": 0.35, "Hf": 0.01, "Mo": 0.62, "La": 0.0}, "threshold_shift_V": -2.111, "largest_force_left_eV_per_angstrom": 0.118, "dopants": {"La": {"effective_coordination_number": 4.83, "oxygen_bond_angstrom": 2.416, "share_of_its_oxygens_on_Si": 0.6, "share_of_its_oxygens_on_Hf": 0.2}, "Mo": {"effective_coordination_number": 4.06, "oxygen_bond_angstrom": 1.799, "share_of_its_oxygens_on_Si": 0.15, "share_of_its_oxygens_on_Hf": 0.67}}, "Si_O_Si_bridges": 43, "oxygens_on_one_Si": 10, "O_O_bonds": 0}, "structure_from_the_learned_potentials": {"cell_angstrom": [10.5, 10.5, 31.0], "elements": "Si Si O O O Si O Si Si O O Si O O Si O O O O O O Si O O Si Si Si Si O O O Si O O O O Si O Si O O O O O Si O O O Si O O Si O Si O O Si O O O Si O Si O O O O O Si O Si O O O O Hf O Hf O Hf O O Hf O Hf Hf O O Hf O O O Hf O Hf O Hf O O O Hf O Hf O Hf Hf O Hf O O O O O O O O O O O O Hf O O O O Hf Hf O O Hf O O O Hf Hf Hf O Hf O O Hf O O O O O O Mo O O O Mo O O Mo O O La O O O O O O O O O Mo La O Mo O Mo", "tags": "01101100010001111011011010111101100111011111110010010011101000001100010021211111222212222112121221111122111221211121212122121212122221222111221111111111111111111111111111111", "positions_angstrom": [[5.265, 9.789, 6.491], [7.451, 5.868, 9.454], [8.633, 0.834, 17.394], [4.364, 3.748, 6.896], [8.611, 5.501, 10.524], [1.638, 5.432, 12.789], [2.082, 4.79, 7.546], [4.171, 7.804, 8.504], [0.012, 1.104, 7.218], [2.883, 9.418, 12.218], [4.382, 6.175, 8.224], [0.307, 8.926, 6.226], [2.952, 1.602, 7.701], [7.85, 9.219, 15.455], [9.404, 8.244, 11.653], [7.958, 2.216, 13.297], [8.374, 7.273, 12.504], [5.263, 8.869, 7.868], [9.473, 3.412, 11.593], [9.294, 9.691, 12.488], [6.665, 4.502, 9.016], [5.636, 7.944, 11.033], [1.794, 2.93, 9.459], [0.81, 10.486, 6.33], [0.075, 10.307, 13.405], [8.231, 9.89, 6.463], [1.772, 8.312, 12.676], [7.077, 6.303, 12.921], [2.569, 4.149, 12.441], [1.045, 0.724, 12.398], [0.596, 0.721, 8.716], [2.043, 2.199, 16.575], [0.97, 5.232, 14.247], [3.448, 6.298, 5.855], [4.139, 8.991, 5.565], [6.22, 9.334, 11.579], [2.544, 0.445, 11.775], [6.985, 2.68, 10.893], [2.056, 1.378, 9.034], [2.443, 6.857, 12.866], [9.131, 8.315, 10.076], [4.932, 7.572, 16.921], [6.54, 7.056, 9.995], [4.848, 3.383, 13.435], [9.974, 4.659, 10.612], [3.527, 1.676, 12.165], [1.498, 8.148, 5.435], [10.365, 4.466, 9.023], [7.878, 3.274, 12.111], [6.758, 9.815, 5.804], [2.825, 8.132, 7.646], [5.905, 3.38, 9.914], [8.307, 6.558, 8.316], [2.994, 7.885, 6.038], [4.245, 8.021, 10.124], [2.672, 0.444, 10.164], [3.871, 3.272, 12.135], [8.932, 0.849, 6.855], [0.521, 8.026, 11.67], [9.318, 9.075, 5.537], [3.603, 5.219, 7.116], [0.397, 2.699, 7.107], [4.455, 2.186, 7.502], [5.073, 0.924, 6.665], [4.648, 3.848, 10.845], [0.597, 5.384, 11.52], [5.297, 2.321, 8.901], [10.45, 8.149, 7.645], [1.056, 3.74, 8.216], [7.301, 4.735, 12.546], [9.045, 8.014, 8.474], [8.076, 9.159, 7.896], [2.128, 5.603, 25.505], [4.12, 0.464, 20.047], [9.123, 5.603, 25.502], [1.812, 5.63, 16.292], [7.335, 3.081, 20.486], [3.854, 5.166, 21.357], [5.725, 4.4, 16.468], [7.485, 5.173, 21.35], [9.116, 2.793, 25.561], [2.122, 0.352, 25.511], [0.374, 1.644, 25.139], [0.378, 0.391, 23.555], [3.781, 7.183, 18.591], [9.13, 9.482, 24.042], [9.128, 0.354, 25.513], [0.373, 3.117, 23.753], [3.875, 6.893, 25.137], [7.332, 7.099, 21.141], [9.772, 2.98, 19.244], [5.625, 8.042, 25.564], [7.749, 1.277, 21.76], [5.621, 0.352, 25.498], [7.905, 2.284, 18.645], [7.383, 0.385, 23.555], [2.126, 4.23, 24.034], [9.59, 1.831, 21.663], [1.344, 0.913, 17.139], [2.142, 4.278, 21.901], [4.595, 4.105, 18.211], [3.393, 7.016, 20.903], [9.12, 4.228, 24.035], [7.361, 5.639, 23.555], [0.425, 3.374, 21.184], [3.783, 9.009, 21.056], [7.802, 6.505, 16.998], [5.618, 4.232, 24.038], [2.128, 2.795, 25.562], [6.976, 0.641, 19.954], [2.125, 8.045, 25.563], [7.976, 8.777, 18.546], [1.431, 1.75, 20.796], [5.635, 9.415, 21.884], [7.38, 8.363, 23.752], [5.238, 8.411, 19.545], [5.62, 5.6, 25.516], [8.764, 9.896, 21.629], [3.863, 0.383, 23.55], [8.688, 4.532, 15.072], [5.626, 9.474, 24.034], [5.618, 2.793, 25.562], [2.125, 7.489, 17.02], [3.876, 8.359, 23.744], [3.484, 2.68, 17.182], [3.87, 1.643, 25.131], [1.472, 9.495, 17.802], [3.872, 3.107, 23.736], [5.648, 4.576, 21.961], [7.374, 6.892, 25.139], [0.378, 8.363, 23.742], [0.38, 5.64, 23.55], [7.368, 3.113, 23.743], [0.392, 0.139, 21.209], [0.378, 6.896, 25.133], [2.127, 9.481, 24.036], [3.879, 5.636, 23.553], [6.999, 8.833, 20.429], [2.743, 8.799, 19.218], [9.959, 0.731, 14.519], [7.371, 1.646, 25.133], [9.13, 8.043, 25.565], [2.025, 9.573, 21.878], [5.602, 1.764, 21.919], [4.064, 3.276, 20.104], [5.583, 1.952, 15.49], [2.729, 2.048, 14.978], [4.295, 3.058, 15.185], [3.454, 4.731, 15.4], [3.394, 9.948, 16.783], [0.342, 9.944, 19.378], [8.531, 9.571, 17.054], [6.171, 10.189, 17.189], [1.035, 3.461, 16.406], [9.778, 4.8, 18.584], [0.994, 9.048, 13.924], [2.952, 5.288, 17.969], [7.018, 10.438, 13.462], [10.438, 5.709, 17.195], [5.691, 6.893, 12.314], [9.214, 4.418, 21.942], [8.559, 5.642, 19.483], [5.174, 9.494, 14.587], [6.813, 6.297, 14.53], [8.205, 3.899, 17.5], [0.663, 4.907, 19.706], [10.193, 8.996, 16.846], [4.959, 9.3, 16.34], [10.212, 2.997, 14.346], [5.844, 2.438, 18.464], [7.35, 5.245, 15.993], [4.994, 5.6, 19.454], [5.19, 1.803, 20.231]]}, "structure_after_r2SCAN": {"cell_angstrom": [10.5, 10.5, 31.0], "elements": "Si Si O O O Si O Si Si O O Si O O Si O O O O O O Si O O Si Si Si Si O O O Si O O O O Si O Si O O O O O Si O O O Si O O Si O Si O O Si O O O Si O Si O O O O O Si O Si O O O O Hf O Hf O Hf O O Hf O Hf Hf O O Hf O O O Hf O Hf O Hf O O O Hf O Hf O Hf Hf O Hf O O O O O O O O O O O O Hf O O O O Hf Hf O O Hf O O O Hf Hf Hf O Hf O O Hf O O O O O O Mo O O O Mo O O Mo O O La O O O O O O O O O Mo La O Mo O Mo", "tags": "01101100010001111011011010111101100111011111110010010011101000001100010021211111222212222112121221111122111221211121212122121212122221222111221111111111111111111111111111111", "positions_angstrom": [[5.265, 9.789, 6.491], [7.472, 5.856, 9.464], [8.87, 0.594, 17.308], [4.364, 3.748, 6.896], [8.649, 5.503, 10.521], [1.706, 5.336, 12.775], [2.082, 4.79, 7.546], [4.171, 7.804, 8.504], [0.012, 1.104, 7.218], [2.902, 9.33, 12.152], [4.382, 6.175, 8.224], [0.307, 8.926, 6.226], [2.952, 1.602, 7.701], [8.034, 9.007, 15.378], [9.423, 8.175, 11.65], [8.032, 2.159, 13.27], [8.4, 7.207, 12.509], [5.263, 8.869, 7.868], [9.491, 3.364, 11.54], [9.347, 9.619, 12.476], [6.665, 4.502, 9.016], [5.659, 7.911, 11.058], [1.797, 2.927, 9.456], [0.81, 10.486, 6.33], [0.125, 10.213, 13.39], [8.231, 9.89, 6.463], [1.804, 8.216, 12.627], [7.102, 6.236, 12.94], [2.624, 4.049, 12.435], [1.083, 0.651, 12.391], [0.596, 0.721, 8.716], [2.227, 1.956, 16.501], [1.079, 5.118, 14.241], [3.448, 6.298, 5.855], [4.139, 8.991, 5.565], [6.245, 9.292, 11.605], [2.566, 0.365, 11.737], [7.017, 2.642, 10.868], [2.056, 1.378, 9.034], [2.492, 6.772, 12.819], [9.141, 8.308, 10.073], [5.15, 7.374, 16.855], [6.557, 7.035, 10.006], [4.95, 3.192, 13.377], [9.993, 4.632, 10.615], [3.556, 1.594, 12.094], [1.498, 8.148, 5.435], [10.365, 4.466, 9.023], [7.918, 3.219, 12.093], [6.758, 9.815, 5.804], [2.825, 8.132, 7.646], [5.932, 3.364, 9.916], [8.307, 6.558, 8.316], [2.994, 7.885, 6.038], [4.27, 8.0, 10.124], [2.663, 0.394, 10.123], [3.924, 3.181, 12.12], [8.932, 0.849, 6.855], [0.537, 7.922, 11.642], [9.318, 9.075, 5.537], [3.603, 5.219, 7.116], [0.397, 2.699, 7.107], [4.455, 2.186, 7.502], [5.073, 0.924, 6.665], [4.679, 3.824, 10.848], [0.645, 5.301, 11.523], [5.297, 2.321, 8.901], [10.45, 8.149, 7.645], [1.056, 3.74, 8.216], [7.325, 4.678, 12.51], [9.045, 8.014, 8.474], [8.076, 9.159, 7.896], [2.397, 5.265, 25.437], [4.376, 0.185, 19.991], [9.393, 5.265, 25.434], [2.012, 5.457, 16.258], [7.563, 2.802, 20.406], [4.101, 4.898, 21.34], [5.85, 4.15, 16.429], [7.746, 4.868, 21.296], [9.386, 2.456, 25.493], [2.392, 0.015, 25.443], [0.644, 1.307, 25.071], [0.648, 0.053, 23.487], [4.058, 6.943, 18.559], [9.399, 9.144, 23.974], [9.398, 0.016, 25.445], [0.643, 2.779, 23.685], [4.145, 6.555, 25.069], [7.617, 6.796, 21.038], [9.966, 2.667, 19.139], [5.894, 7.705, 25.496], [8.003, 0.97, 21.699], [5.89, 0.014, 25.43], [8.097, 2.018, 18.558], [7.653, 0.048, 23.487], [2.396, 3.892, 23.966], [9.843, 1.526, 21.606], [1.546, 0.664, 17.068], [2.395, 3.977, 21.827], [4.775, 3.83, 18.22], [3.667, 6.748, 20.857], [9.39, 3.89, 23.967], [7.631, 5.301, 23.487], [0.677, 3.076, 21.101], [4.047, 8.744, 21.009], [7.915, 6.254, 17.028], [5.888, 3.895, 23.97], [2.397, 2.457, 25.494], [7.22, 0.372, 19.88], [2.395, 7.707, 25.495], [8.206, 8.528, 18.445], [1.676, 1.449, 20.706], [5.92, 9.1, 21.818], [7.649, 8.025, 23.684], [5.496, 8.148, 19.482], [5.89, 5.263, 25.448], [8.99, 9.582, 21.536], [4.133, 0.046, 23.482], [8.805, 4.464, 14.961], [5.896, 9.136, 23.966], [5.887, 2.455, 25.494], [2.331, 7.299, 16.922], [4.146, 8.022, 23.676], [3.653, 2.466, 17.125], [4.14, 1.306, 25.063], [1.698, 9.245, 17.771], [4.142, 2.769, 23.668], [5.904, 4.281, 21.895], [7.644, 6.554, 25.071], [0.648, 8.025, 23.674], [0.649, 5.302, 23.482], [7.637, 2.775, 23.675], [0.648, -0.155, 21.162], [0.648, 6.559, 25.065], [2.396, 9.143, 23.968], [4.149, 5.298, 23.485], [7.28, 8.539, 20.359], [2.981, 8.518, 19.177], [10.014, 0.62, 14.518], [7.64, 1.309, 25.065], [9.4, 7.705, 25.497], [2.279, 9.271, 21.813], [5.881, 1.46, 21.875], [4.284, 2.997, 20.081], [5.829, 1.781, 15.333], [2.956, 1.818, 14.941], [4.491, 2.881, 15.159], [3.624, 4.529, 15.289], [3.624, 9.764, 16.82], [0.564, 9.651, 19.327], [8.757, 9.338, 16.966], [6.401, 10.019, 17.129], [1.209, 3.215, 16.335], [10.011, 4.482, 18.491], [1.048, 8.954, 13.881], [3.189, 5.075, 17.883], [7.085, 10.398, 13.509], [10.646, 5.481, 17.134], [5.722, 6.838, 12.326], [9.474, 4.104, 21.867], [8.809, 5.309, 19.412], [5.306, 9.34, 14.567], [6.87, 6.156, 14.553], [8.401, 3.629, 17.369], [0.923, 4.554, 19.586], [10.419, 8.774, 16.753], [5.166, 9.113, 16.328], [10.304, 2.878, 14.373], [6.038, 2.179, 18.415], [7.468, 5.046, 15.964], [5.239, 5.335, 19.398], [5.436, 1.532, 20.196]]}, "run_times": ["melt and quench of 2 cells with the learned potential PET-MAD, 64 runs (173 atoms): 2,351 to 5,609 s each on 4 vCPUs (AMD EPYC, Intel Xeon).", "r²SCAN relaxation, 127 runs (173 atoms): 161 to 933 s each on 16 vCPUs (AMD EPYC, Intel Xeon).", "HSE06 single point, 4 runs (173 atoms): 524 to 1,061 s each on 16 vCPUs (AMD EPYC, Intel Xeon)."]}